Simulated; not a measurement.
{"formula": "CuSiF6·4H2O", "space_group": "P2_1/c", "property": "magnetic ground state among collinear orders", "method": {"name": "r²SCAN+rVV10", "program": "dft", "known_error": "On insulators without a U in our tests, it told rightly whether a magnet has a net moment or is an antiferromagnet in 124 of 135, missed measured ordered moments by 0.4 μB on average, and gave an order to 9 of 22 that really have none. Its competing phases and elements may have used any of our builds. Put on one zero, their energies agreed within 0.13 meV per atom in nine of ten, but about one magnetic run in fifty ended in another state."}, "notes": ["The moments are spins alone, and a site's is that within a sphere whose radius is about 0.4 of its atom's shortest bond.", "This is the lowest state found from nine collinear starts.", "Without a U, the gap in r²SCAN+rVV10 of a compound with moments on an open d shell can be several times too narrow."], "caution": "Some of these results are doubtful; see the notes after them.", "structure": {"cell": {"a": 5.157, "b": 9.435, "c": 7.16, "beta": 105.68}, "sites": [["Cu", "2a", 0, 0, 0], ["H", "4e", 0.2457, 0.1224, 0.7826], ["H", "4e", 0.2189, 0.6432, 0.2854], ["H", "4e", 0.2167, 0.7329, 0.4666], ["H", "4e", 0.2433, 0.2227, 0.9554], ["Si", "2d", 0.5, 0, 0.5], ["O", "4e", 0.1103, 0.6644, 0.3749], ["O", "4e", 0.2578, 0.1232, 0.9213], ["F", "4e", 0.2462, 0.1028, 0.5374], ["F", "4e", 0.2971, 0.5614, 0.7929], ["F", "4e", 0.4025, 0.6369, 0.1223]], "relaxed_in": "r²SCAN+rVV10", "starting_structure": "a measured one from the Crystallography Open Database"}, "values": {"magnetic_order": "ferromagnetic", "kind_of_order_is_decided_in_this_method": false, "net_moment_μB_per_formula_unit": 1.0, "magnetisation_T": 0.069, "site_moments_μB": {"Cu": 0.75}}, "ground_state": {"method": "r²SCAN+rVV10", "program": "dft", "energy_above_hull_meV_per_atom": 0}, "notes_on_the_results": {"notes": ["The lowest orders that were compared lie within 1 meV per magnetic atom of each other, so in this method the crystal would order only below about 10 K, if at all, unless other pairs of spins couple more strongly.", "Its volume ends 6% smaller than in the measured structure from which it began. The calculation leaves out thermal and zero-point expansion.", "The magnetic order is undecided, since the lowest states are too close to rank with confidence. One of them has opposed spins and no net moment, and the values are for another."]}}